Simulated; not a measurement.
{"formula": "RbK2Ag3P2", "space_group": "R-3m", "property": "band gap", "method": {"name": "HSE06, without phonons or spin–orbit coupling, but for the values that name the coupling", "program": "dft", "known_error": "In our tests on 80 compounds of Cu or Ag, HSE06 missed the measured gap by 0.35 eV on average, and was usually too narrow."}, "notes": ["Coordinates of k are in the reciprocal axes of the conventional cell."], "values": {"band_gap_eV": 1.7, "gap_type": "direct", "valence_top_at": "zone-boundary point k = (0, 0, 1.5)", "conduction_bottom_at": "zone-boundary point k = (0, 0, 1.5)", "least_direct_gap_eV": 1.7, "band_gap_with_spin_orbit_eV": 1.67}, "structure": {"cell": {"a": 5.901, "c": 20.834}, "sites": [["Rb", "3a", 0, 0, 0], ["K", "6c", 0, 0, 0.4069], ["Ag", "9d", 0.5, 0, 0.5], ["P", "6c", 0, 0, 0.2514]], "relaxed_in": "r²SCAN+rVV10", "starting_structure": "a calculated one, made by putting other elements into a structure from the Materials Project or the Crystallography Open Database and relaxing it with the learned potential PET-OMat"}, "ground_state": {"method": "r²SCAN+rVV10", "program": "dft", "energy_above_hull_meV_per_atom": 0, "band_gap_eV": 1.31, "magnetic_order": "none"}, "notes_on_the_results": {"notes": ["The gap with spin–orbit coupling is HSE06's, less the 0.03 eV that the coupling takes from the gap in r²SCAN on this structure."]}, "run_times": {"this_property": ["HSE06 single point with band energies (8 atoms, 108 k-points, bands at 2 k-points): 32 s on 16 vCPUs (AMD EPYC).", "r²SCAN single point, 2 runs (8 atoms): 3 s (4×4×4 k-mesh) and 6 s (196 k-points) on 4 vCPUs.", "r²SCAN single point with band energies, 2 runs (8 atoms, 4×4×4 k-mesh): 7 s (bands at 48 k-points) and 10 s (bands at 12 k-points) on 4 vCPUs.", "r²SCAN+SOC single point with band energies (8 atoms, 4×4×4 k-mesh, with a search for the band edges over many further k-points): 7 s on 16 vCPUs (AMD EPYC).", "Together these used 12 vCPU-minutes.", "Of these, the runs added for a study of the band edges with spin–orbit coupling (methods run: r²SCAN, r²SCAN+SOC) used 3.6 vCPU-minutes.", "A calculation may also rest on runs that weren't added for it."]}}